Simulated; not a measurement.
{"formula": "Pd6AuIn5", "space_group": "Immm", "property": "electric field gradients and quadrupole couplings", "method": {"name": "r²SCAN", "program": "our DFT code", "known_error": "These runs use's own PAW data, which differ from the ground state's."}, "notes": ["The gradients are for atoms at rest. Vzz is the tensor's principal value of largest size. A coupling is the size of eQVzz/h, for the isotope's tabulated quadrupole moment Q (Stone, IAEA, INDC(NDS)-0833, 2021). A site's number counts its element's sites in the structure's order.", "Spin–orbit coupling is left out, which can move the gradients at and beside Au and In. In our tests it moved some heavy elements' by next to nothing, and Bi's in Bi₂Se₃ by over half."], "caution": "Some of these results are doubtful; see the notes after them.", "values": {"sites": {"Pd1": {"Vzz_1e21_V_per_m2": 2.57, "asymmetry": 0.77, "isotope": "105Pd", "quadrupole_coupling_size_MHz": 41.0, "highest_NQR_line_MHz": 11.3}, "Pd2": {"Vzz_1e21_V_per_m2": -2.37, "asymmetry": 0.84, "isotope": "105Pd", "quadrupole_coupling_size_MHz": 37.9, "highest_NQR_line_MHz": 10.3}, "Au": {"Vzz_1e21_V_per_m2": -2.24, "asymmetry": 0.05, "Vzz_axis": "along b", "isotope": "197Au", "quadrupole_coupling_size_MHz": 29.7, "highest_NQR_line_MHz": 14.8}, "In1": {"Vzz_1e21_V_per_m2": -3.97, "asymmetry": 0.89, "isotope": "115In", "quadrupole_coupling_size_MHz": 74.1, "highest_NQR_line_MHz": 11.5}, "In2": {"Vzz_1e21_V_per_m2": 1.76, "asymmetry": 0.15, "isotope": "115In", "quadrupole_coupling_size_MHz": 32.9, "highest_NQR_line_MHz": 5.48}, "In3": {"Vzz_1e21_V_per_m2": 0.46, "asymmetry": 0.38, "isotope": "115In", "quadrupole_coupling_size_MHz": 8.56, "highest_NQR_line_MHz": 1.41}}}, "structure": {"cell": {"a": 4.523, "b": 6.709, "c": 13.595}, "sites": [["Pd", "4g", 0, 0.2666, 0], ["Pd", "8l", 0, 0.2414, 0.328], ["Au", "2b", 0, 0.5, 0.5], ["In", "2c", 0.5, 0.5, 0], ["In", "4i", 0, 0, 0.1555], ["In", "4j", 0.5, 0, 0.3306]], "relaxed_in": "r²SCAN", "starting_structure": "a calculated one from the Alexandria database"}, "ground_state": {"method": "r²SCAN", "program": "our DFT code", "energy_above_hull_meV_per_atom": 8, "magnetic_order": "none"}, "notes_on_the_results": {"notes": ["At Au, a coarser mesh of k-points changes the gradient by 16%.", "By Löwdin's projections in our DFT code, Au's d orbitals hold 9.72 electrons, and dxy + dx²−y² − (dxz + dyz)/2 − dz² is −0.01, with z along the axis of Vzz. These counts move charge from anions to cations, so they compare only between sites with like neighbours, and to about 0.03 electron. A positive imbalance makes Vzz more positive, but uneven p orbitals, which aren't counted, often outweigh it.", "The gradient at Pd1 and Pd2 is what is left of large parts that cancel. In our repeats of gradients over 0.3 × 10²¹ V/m² that passed our other checks, our DFT code's and VASP's sizes differed by over a quarter at 3 of 36 sites of Pd.", "The gradient at Au is less sure than the known error says. Those of linear gold(I) were 11 to 38% too small, and those of square-planar gold(III) up to 1.9 mm/s off, most of all where the measured one is near zero.", "At Pd1, Pd2, In1, In2 and In3, a coarser mesh of k-points may change the gradient by up to a quarter, or by 0.04 × 10²¹ V/m² where it is small.", "Where the asymmetry is near 1, Vzz's sign and axis say little."]}, "run_times": {"this_property": ["Our DFT code, r²SCAN single point with electric field gradients (12 atoms, 960 k-points): 4.6 min on 4 vCPUs (Intel Xeon).", "Our DFT code, r²SCAN single point with electric field gradients on a coarser k-mesh as a check (12 atoms, 432 k-points): 43 s on 4 vCPUs (Intel Xeon).", "Our DFT code, r²SCAN single point (12 atoms, 432 k-points): 49 s on 4 vCPUs (AMD EPYC).", "Together these used 24 vCPU-minutes."]}}